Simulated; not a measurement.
{"formula": "Y2Pt2BiSb", "space_group": "Pm", "property": "Bader charges", "method": {"name": "r²SCAN, with Bader's analysis of the density", "program": "our DFT code", "known_error": "In our tests on over 100 crystals, our DFT code's and VASP's mean charges of an element differed by 0.01 e in the median, and by about 0.3 e at most, in perchlorates, where our DFT code's match a calculation with all the electrons."}, "notes": ["A Bader charge is not an oxidation state: in a salt it's usually smaller, and in an alloy it also counts how the atoms share the space.", "Our own script averages the atoms' charges, and gives any maximum of the density on a bond between two like atoms of a non-metal or metalloid to those atoms.", "Electrons between the atoms, as in an electride, count as an atom's unless the density has a maximum there.", "The values leave out spin–orbit coupling."], "caution": "The crystal's structure or ground state is in some doubt; see the notes after the results.", "structure": {"cell": {"a": 11.508, "b": 4.698, "c": 11.513, "beta": 109.47}, "sites": [["Y", "1a", 0, 0, 0], ["Y", "1a", 0.2483, 0, 0.7518], ["Y", "1a", 0.4967, 0, 0.4954], ["Y", "1a", 0.7517, 0, 0.2496], ["Y", "1b", 0.1245, 0.5, 0.373], ["Y", "1b", 0.3738, 0.5, 0.1229], ["Y", "1b", 0.6265, 0.5, 0.8764], ["Y", "1b", 0.8717, 0.5, 0.6237], ["Pt", "1a", 0.0013, 0, 0.2457], ["Pt", "1a", 0.2449, 0, 0.9998], ["Pt", "1a", 0.4994, 0, 0.7493], ["Pt", "1a", 0.7427, 0, 0.4934], ["Pt", "1b", 0.123, 0.5, 0.6302], ["Pt", "1b", 0.3728, 0.5, 0.3673], ["Pt", "1b", 0.6307, 0.5, 0.1298], ["Pt", "1b", 0.8791, 0.5, 0.8789], ["Bi", "1a", 0.5002, 0, 0.0003], ["Bi", "1a", 0.749, 0, 0.7487], ["Bi", "1a", 0.999, 0, 0.4995], ["Bi", "1b", 0.3735, 0.5, 0.6237], ["Sb", "1a", 0.249, 0, 0.2479], ["Sb", "1b", 0.1236, 0.5, 0.8749], ["Sb", "1b", 0.6234, 0.5, 0.3729], ["Sb", "1b", 0.8759, 0.5, 0.1249]], "relaxed_in": "r²SCAN", "starting_structure": "a calculated one from the Open Quantum Materials Database"}, "values": {"mean_charges_e": {"Y": 1.76, "Pt": -1.52, "Bi": -0.25, "Sb": -0.23}, "mean_basin_volumes_Å3": {"Y": 15.7, "Pt": 27.6, "Bi": 30.9, "Sb": 29.1}}, "ground_state": {"method": "r²SCAN", "program": "our DFT code", "energy_above_hull_meV_per_atom": 1, "magnetic_order": "none"}, "notes_on_the_results": {"notes": ["The remaining notes are on the crystal's structure and ground state.", "The ground state's bands, in r²SCAN, touch or overlap only slightly, and that functional can close a real gap."]}, "run_times": {"this_property": ["Our DFT code, r²SCAN single point with Bader charges (24 atoms, 168 k-points): 99 s on 16 vCPUs (Intel Xeon)."]}}